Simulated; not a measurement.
{"formula": "RaYCuFeO5", "space_group": "P4mm", "property": "magnetic ordering temperature, exchange couplings and magnons", "method": {"name": "r²SCAN linear response, with a classical Monte Carlo", "program": "The DFT code and UppASD 6.0.2"}, "notes": ["The spins are turned slightly, with all the electrons free to relax, and the energy is mapped on E = −Σ J e·e over pairs of unit vectors, so a positive J favours parallel spins.", "The magnons are from linear spin-wave theory without anisotropy.", "The response leaves out the U with which the crystal was relaxed.", "The Curie–Weiss temperature is much rougher than an ordering temperature, and can have the wrong sign where couplings compete.", "A coupling's neighbours are the number of such pairs that an atom of its first site has, on average.", "An element's sites are numbered as they come in the structure.", "The values leave out spin–orbit coupling.", "The remaining notes are on the crystal's structure and ground state.", "One compound that might be among its lowest competing phases, Ra₁₄Y₇Cu₂₀O₄₂ (structure by analogy, space group P1, with 83 atoms in its primitive cell), went uncalculated, so the energy above the hull may be too low.", "Nearly all the compounds of Ra from which the hull is built are copies of like elements' compounds, so a missing competing phase is likelier than usual.", "In our tests on ten oxides and oxychlorides of divalent Cu, the gap in r²SCAN with a U missed measured ones by 0.4 eV on average, and was from 1.0 too narrow to 0.4 too wide.", "r²SCAN+U can choose the wrong magnetic order, or give one to a crystal that really has none.", "Where Cu is beyond divalent, the gap and the moments can be false: r²SCAN with a U gave both to LaCuO₃, whose films are paramagnetic metals (Wang et al., arXiv:2504.07369, 2025)."], "caution": "Some of these results are doubtful; see the notes after them.", "values": {"neel_temperature_K": 388, "mean_field_temperature_K": 739, "curie_weiss_temperature_K": -755, "model_keeps_the_order": true, "magnon_bandwidth_meV": 446, "fastest_magnon_speed_km_per_s": 42, "slowest_magnon_speed_km_per_s": 14, "mean_spins_with_what_they_induce_μB": {"Cu": 0.64, "Fe": 4.75}, "chief_couplings": [{"pair": "Cu–Fe", "distance_Å": 3.51, "neighbours": 1, "spins": "opposed", "J_meV": 0.18}, {"pair": "Cu–Fe", "distance_Å": 4.42, "neighbours": 1, "spins": "parallel", "J_meV": 3.3}, {"pair": "Cu–Cu", "distance_Å": 3.88, "neighbours": 4, "spins": "opposed", "J_meV": -20.3}, {"pair": "Cu–Cu", "distance_Å": 5.49, "neighbours": 4, "spins": "parallel", "J_meV": 5.7}, {"pair": "Cu–Cu", "distance_Å": 7.77, "neighbours": 4, "spins": "parallel", "J_meV": -5.3}, {"pair": "Fe–Fe", "distance_Å": 3.88, "neighbours": 4, "spins": "opposed", "J_meV": -48.1}, {"pair": "Fe–Fe", "distance_Å": 5.49, "neighbours": 4, "spins": "parallel", "J_meV": -1.1}]}, "structure": {"cell": {"a": 3.884, "c": 7.931}, "sites": [["Ra", "1a", 0, 0, 0], ["Y", "1a", 0, 0, 0.4708], ["Cu", "1b", 0.5, 0.5, 0.266], ["Fe", "1b", 0.5, 0.5, 0.7089], ["O", "1b", 0.5, 0.5, 0.942], ["O", "2c", 0.5, 0, 0.2885], ["O", "2c", 0.5, 0, 0.6433]], "relaxed_in": "r²SCAN+U (U = 3 eV on Cu and 2.5 eV on Fe)", "starting_structure": "a guess, made by putting other elements into another crystal's structure, with its cell estimated from like compounds, by learned potentials and a fit to DFT's volumes"}, "ground_state": {"method": "r²SCAN+U", "program": "dft", "energy_above_hull_meV_per_atom": 0, "magnetic_order": "antiferromagnetic"}, "notes_on_the_results": {"notes": ["In this calculation it is an insulator. The moment on O1 (0.28 μB) counts as induced, and not as a spin. Induced moments are by Hirshfeld's partitioning.", "All of one atom's couplings add up to: Cu +102, Fe +196 meV. In such a sum each counts as positive where it favours this order. The model fades them out between 7 and 14 Å, and each sum is of the faded ones, though the chief couplings are given whole. In the model, parallel spins lie 144 meV per spin above this order, with the structure held.", "In the model this order is stable against every small turn, so no spiral, canting or other order lies lower.", "In one direction its order has next to no stiffness, since its layers or chains are hardly coupled or since couplings cancel, and a lone layer or chain of such spins never quite orders. So the Monte Carlo's figure is only an estimate: the temperature at which the order spreads across the finite sample that was simulated, or across one of its layers. Whether and where the real crystal orders would depend on its anisotropy and on quantum fluctuations, which are left out.", "The response is on a k-mesh of 147 points, with a smearing of 0.05 eV.", "With the same couplings, quantum spins that all had one S would have mean-field and Curie–Weiss temperatures (S + 1)/S times as large as these classical ones. But the model's moments differ in size, and if the real spins do too, no such factor holds.", "For Cr, Mn, Fe and Ni, r²SCAN's couplings are usually too strong (judging by Alaei et al., arXiv:2504.15764). Classical spins order too low, which partly hides that in the temperature.", "On Cu, r²SCAN's magnons are probably too high, as Sr₂CuO₂Cl₂'s are by nearly half."]}, "run_times": {"this_property": ["r²SCAN single point (18 atoms, 75 k-points, spin-polarised, light settings): 36 s on 4 vCPUs (Intel Xeon).", "r²SCAN single point with exchange couplings (18 atoms, 147 k-points, spin-polarised): 4.1 min on 16 vCPUs (Intel Xeon).", "UppASD, classical Heisenberg Monte Carlo temperature scan with the model's ground state and spin waves (4 spins and 364 couplings per cell, supercells of some thousands of spins): 2.9 min on 2 vCPUs (AMD EPYC).", "Together these used 74 vCPU-minutes."]}}